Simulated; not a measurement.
{"formula": "CdTa(BF4)F6", "space_group": "P2_1/c", "property": "band gap", "method": {"name": "HSE06, without phonons or spin–orbit coupling, but for the values that name the coupling", "program": "dft", "known_error": "We have no test on such crystals, and in our tests on other compounds of early transition metals HSE06 was usually wider than the measured gap, mostly an edge of absorption, by 0.4 to 1.0 eV."}, "notes": ["The change that spin–orbit coupling makes to the gap is from HSE06 made self-consistent with it."], "structure": {"cell": {"a": 8.256, "b": 9.415, "c": 8.826, "beta": 94.42}, "sites": [["Cd", "4e", 0.1764, 0.0242, 0.281], ["Ta", "4e", 0.3332, 0.0682, 0.7447], ["B", "4e", 0.0694, 0.7305, 0.5072], ["F", "4e", 0.0039, 0.182, 0.3892], ["F", "4e", 0.0508, 0.1554, 0.0793], ["F", "4e", 0.1006, 0.0621, 0.7504], ["F", "4e", 0.16, 0.6849, 0.9145], ["F", "4e", 0.1745, 0.6339, 0.5851], ["F", "4e", 0.2944, 0.0762, 0.5243], ["F", "4e", 0.3237, 0.2249, 0.244], ["F", "4e", 0.3365, 0.6289, 0.2405], ["F", "4e", 0.362, 0.0793, 0.9557], ["F", "4e", 0.4383, 0.5698, 0.78]], "relaxed_in": "r²SCAN", "starting_structure": "a calculated one from the Materials Project"}, "values": {"band_gap_eV": 8.32, "gap_type": "direct", "valence_top_at": "Γ", "conduction_bottom_at": "Γ", "least_direct_gap_eV": 8.32, "band_gap_with_spin_orbit_eV": 8.24, "least_direct_gap_with_spin_orbit_eV": 8.24}, "ground_state": {"method": "r²SCAN", "program": "dft", "energy_above_hull_meV_per_atom": 0, "band_gap_eV": 6.74, "band_gap_with_spin_orbit_eV": 6.65, "magnetic_order": "none"}, "run_times": {"this_property": ["HSE06 single point with band energies (52 atoms, 8 k-points, bands at 5 k-points): 36 s on 32 vCPUs (AMD EPYC).", "HSE06 single point with band energies (52 atoms, 8 k-points, bands at 1 k-point): 31 s on 16 vCPUs (AMD EPYC).", "HSE06+SOC single point with band energies (52 atoms, 8 k-points, bands at 1 k-point): 2.4 min on 32 vCPUs (AMD EPYC).", "Together these used 1.7 vCPU-hours."]}}